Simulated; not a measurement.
{"material": "amorphous Si₀.₈Al₀.₂O₁.₉ on 4H-SiC", "family": "amorphous insulators on GaN and silicon carbide", "design": {"channel": "4H-SiC", "host": "Si", "guest": "Al", "share": 0.2, "nitrogen": 0}, "what": "one periodic stack of amorphous Si₀.₈Al₀.₂O₁.₉ and 4H-SiC(0001), with two interfaces", "formula": "Al8C120H24O88Si152", "method": "Quenched from the melt with the learned potential PET-MAD, and partly relaxed in r²SCAN with the channel's inner planes held. The barriers use this stack's line-up, HSE06 edges for the channel, and dielectric-dependent PBE0 edges for the vibrating glass. The channel is two mirrored halves, whose backs are capped with hydrogen and face each other across a gap.", "check_against_measurements": {"summary": "Barriers for holes were compared with 18 photoemission values from three groups, mostly of simple oxides on GaN. A change of insulator within one group's values was 0.63 eV off, against 1.03 eV for predicting no change, but among the metal oxides alone it was hardly better than predicting no change. Barriers for electrons failed the same check (1.6 eV off, no better than no change), and oxynitrides, the interface's own dipole and the other properties are unchecked.", "properties": {"barrier for holes": {"bar": "missed, with an error in a change of 0.63 eV, where 0.5 was allowed and predicting no change gives 1.03", "least_change_taken_as_resolved": "0.65 eV"}}, "failed": {"barrier for electrons": "an error in a change of 1.63 eV, against a bar of 0.50 and 1.60 for predicting no change"}}, "known_limit": "Against 12 measured cases on GaN and SiC, ten of this method's conduction edges were within about 0.8 eV, as often high as low. MgO's was about 3 eV too low, and that of an oxide of Al and Ti 1.5 eV too high. So a change in the barrier for electrons between insulators was no better than predicting none.", "caveats": ["By our own rule, a cell is partly crystallised if its cations' strongest Bragg peak is over half a perfect crystal's. Glassy ones have 0.15 to 0.4 of it, and some lie between.", "The hybrid's gaps of these glasses can miss those of real films by about 2 eV either way. Silica's is 9.9 eV against a measured 8.9 (Afanas'ev and Stesmans, 2000), and MgO's barriers on GaN are 2.3 eV for holes and 0.1 for electrons, against a measured 1.2 and 2.8 (Supardan and colleagues, 2019)."], "against_photoemission": "This very pair wasn't compared. In the check's SiO₂ on 4H-SiC, the insulator's conduction edge over the channel's valence edge is 0.13 eV above one group's measured value, and the barrier for holes is 0.88 eV above one group's measured value. This design may miss by another amount.", "quench_ps": 13.8, "partly_crystallised": false, "strongest_bragg_peak_of_the_cations": 0.236, "barriers_ev": {"electrons": 2.439, "holes": 3.401}, "r2scan_gap_at_one_k_point_ev": 2.547, "largest_force_left_ev_angstrom": 0.05, "structure_from_learned_potential": {"lattice_angstrom": [[9.228, 5.328, 0.0], [-9.228, 5.328, 0.0], [0.0, 0.0, 47.873]], "sites_fractional": [["Si", 0.0029, 0.5036, 0.5711], ["Si", 0.168, 0.8373, 0.5728], ["Si", 0.9947, 0.0049, 0.572], ["Si", 0.1704, 0.3414, 0.5717], ["Si", 0.3322, 0.6674, 0.571], ["Si", 0.3395, 0.175, 0.5741], ["Si", 0.5054, 0.5054, 0.5726], ["Si", 0.663, 0.8326, 0.5708], ["Si", 0.5072, 0.0011, 0.5725], ["Si", 0.6636, 0.3306, 0.5736], ["Si", 0.8414, 0.6766, 0.5747], ["Si", 0.8412, 0.1751, 0.5707], ["C", 0.1673, 0.6718, 0.5584], ["C", 0.3383, 0.0051, 0.5614], ["C", 0.1688, 0.1706, 0.5611], ["C", 0.3382, 0.5037, 0.5586], ["C", 0.4977, 0.8333, 0.5582], ["C", 0.5026, 0.3369, 0.5594], ["C", 0.6732, 0.6706, 0.5598], ["C", 0.8301, 0.0025, 0.5582], ["C", 0.6704, 0.1701, 0.5594], ["C", 0.8325, 0.5026, 0.5618], ["C", 0.0029, 0.8404, 0.5597], ["C", 0.0047, 0.3393, 0.5575], ["Si", 0.1668, 0.6677, 0.5195], ["Si", 0.3342, 0.0009, 0.5206], ["Si", 0.1674, 0.1674, 0.5204], ["Si", 0.3342, 0.5005, 0.5196], ["Si", 0.4992, 0.8332, 0.5193], ["Si", 0.5003, 0.3337, 0.52], ["Si", 0.6683, 0.6672, 0.5201], ["Si", 0.8326, 0.0002, 0.5193], ["Si", 0.6671, 0.1673, 0.5198], ["Si", 0.8325, 0.5004, 0.5207], ["Si", 0.0, 0.8343, 0.5201], ["Si", 0.0009, 0.3344, 0.519], ["C", 0.1667, 0.5, 0.5068], ["C", 0.3333, 0.8333, 0.5068], ["C", 0.1667, 1.0, 0.5068], ["C", 0.3333, 0.3333, 0.5068], ["C", 0.5, 0.6667, 0.5068], ["C", 0.5, 0.1667, 0.5068], ["C", 0.6667, 0.5, 0.5068], ["C", 0.8333, 0.8333, 0.5068], ["C", 0.6667, 1.0, 0.5068], ["C", 0.8333, 0.3333, 0.5068], ["C", 0.0, 0.6667, 0.5068], ["C", 0.0, 0.1667, 0.5068], ["Si", 0.1667, 0.5, 0.4672], ["Si", 0.3333, 0.8333, 0.4672], ["Si", 0.1667, 1.0, 0.4672], ["Si", 0.3333, 0.3333, 0.4672], ["Si", 0.5, 0.6667, 0.4672], ["Si", 0.5, 0.1667, 0.4672], ["Si", 0.6667, 0.5, 0.4672], ["Si", 0.8333, 0.8333, 0.4672], ["Si", 0.6667, 1.0, 0.4672], ["Si", 0.8333, 0.3333, 0.4672], ["Si", 0.0, 0.6667, 0.4672], ["Si", 0.0, 0.1667, 0.4672], ["C", 0.1667, 0.6667, 0.4541], ["C", 0.3333, 0.0, 0.4541], ["C", 0.1667, 0.1667, 0.4541], ["C", 0.3333, 0.5, 0.4541], ["C", 0.5, 0.8333, 0.4541], ["C", 0.5, 0.3333, 0.4541], ["C", 0.6667, 0.6667, 0.4541], ["C", 0.8333, 0.0, 0.4541], ["C", 0.6667, 0.1667, 0.4541], ["C", 0.8333, 0.5, 0.4541], ["C", 0.0, 0.8333, 0.4541], ["C", 0.0, 0.3333, 0.4541], ["Si", 0.1667, 0.6667, 0.4146], ["Si", 0.3333, 0.0, 0.4146], ["Si", 0.1667, 0.1667, 0.4146], ["Si", 0.3333, 0.5, 0.4146], ["Si", 0.5, 0.8333, 0.4146], ["Si", 0.5, 0.3333, 0.4146], ["Si", 0.6667, 0.6667, 0.4146], ["Si", 0.8333, 0.0, 0.4146], ["Si", 0.6667, 0.1667, 0.4146], ["Si", 0.8333, 0.5, 0.4146], ["Si", 0.0, 0.8333, 0.4146], ["Si", 0.0, 0.3333, 0.4146], ["C", 1.0, 0.5, 0.4016], ["C", 0.1667, 0.8333, 0.4016], ["C", 0.0, 0.0, 0.4016], ["C", 0.1667, 0.3333, 0.4016], ["C", 0.3333, 0.6667, 0.4016], ["C", 0.3333, 0.1667, 0.4016], ["C", 0.5, 0.5, 0.4016], ["C", 0.6667, 0.8333, 0.4016], ["C", 0.5, 1.0, 0.4016], ["C", 0.6667, 0.3333, 0.4016], ["C", 0.8333, 0.6667, 0.4016], ["C", 0.8333, 0.1667, 0.4016], ["Si", 1.0, 0.5, 0.3621], ["Si", 0.1667, 0.8333, 0.3621], ["Si", 0.0, 0.0, 0.3621], ["Si", 0.1667, 0.3333, 0.3621], ["Si", 0.3333, 0.6667, 0.3621], ["Si", 0.3333, 0.1667, 0.3621], ["Si", 0.5, 0.5, 0.3621], ["Si", 0.6667, 0.8333, 0.3621], ["Si", 0.5, 1.0, 0.3621], ["Si", 0.6667, 0.3333, 0.3621], ["Si", 0.8333, 0.6667, 0.3621], ["Si", 0.8333, 0.1667, 0.3621], ["C", 0.1667, 0.6667, 0.3489], ["C", 0.3333, 0.0, 0.3489], ["C", 0.1667, 0.1667, 0.3489], ["C", 0.3333, 0.5, 0.3489], ["C", 0.5, 0.8333, 0.3489], ["C", 0.5, 0.3333, 0.3489], ["C", 0.6667, 0.6667, 0.3489], ["C", 0.8333, 0.0, 0.3489], ["C", 0.6667, 0.1667, 0.3489], ["C", 0.8333, 0.5, 0.3489], ["C", 0.0, 0.8333, 0.3489], ["C", 0.0, 0.3333, 0.3489], ["H", 0.1667, 0.6667, 0.3265], ["H", 0.3333, 0.0, 0.3265], ["H", 0.1667, 0.1667, 0.3265], ["H", 0.3333, 0.5, 0.3265], ["H", 0.5, 0.8333, 0.3265], ["H", 0.5, 0.3333, 0.3265], ["H", 0.6667, 0.6667, 0.3265], ["H", 0.8333, 0.0, 0.3265], ["H", 0.6667, 0.1667, 0.3265], ["H", 0.8333, 0.5, 0.3265], ["H", 0.0, 0.8333, 0.3265], ["H", 0.0, 0.3333, 0.3265], ["Si", 0.0071, 0.508, 0.9968], ["Si", 0.164, 0.8372, 0.0025], ["Si", 0.9972, 0.0027, 0.0012], ["Si", 0.165, 0.336, 0.001], ["Si", 0.3332, 0.6708, 0.0016], ["Si", 0.3329, 0.1751, 0.9991], ["Si", 0.4967, 0.5038, 0.0007], ["Si", 0.6661, 0.8376, 0.0014], ["Si", 0.4926, 0.9987, 0.9977], ["Si", 0.6707, 0.3466, 0.9964], ["Si", 0.8287, 0.6702, 0.9999], ["Si", 0.8323, 0.1655, 0.9987], ["C", 0.1657, 0.6691, 0.014], ["C", 0.3333, 0.0073, 0.0127], ["C", 0.1656, 0.169, 0.0135], ["C", 0.3313, 0.5032, 0.0141], ["C", 0.4998, 0.8387, 0.0134], ["C", 0.5025, 0.3383, 0.0124], ["C", 0.6631, 0.6688, 0.0135], ["C", 0.8322, 0.0034, 0.0147], ["C", 0.6638, 0.1707, 0.0089], ["C", 0.8378, 0.5054, 0.0114], ["C", 0.9961, 0.8351, 0.0133], ["C", 0.9973, 0.3367, 0.0113], ["Si", 0.1656, 0.666, 0.0529], ["Si", 0.3341, 0.002, 0.0524], ["Si", 0.1666, 0.1669, 0.0527], ["Si", 0.3331, 0.5006, 0.0531], ["Si", 0.5001, 0.8348, 0.0527], ["Si", 0.501, 0.334, 0.0521], ["Si", 0.6659, 0.6667, 0.0528], ["Si", 0.8333, 0.0009, 0.0532], ["Si", 0.6657, 0.1674, 0.0511], ["Si", 0.8345, 0.5007, 0.0517], ["Si", 0.9989, 0.8333, 0.0528], ["Si", 0.9992, 0.3341, 0.0519], ["C", 0.1667, 0.5, 0.0656], ["C", 0.3333, 0.8333, 0.0656], ["C", 0.1667, 1.0, 0.0656], ["C", 0.3333, 0.3333, 0.0656], ["C", 0.5, 0.6667, 0.0656], ["C", 0.5, 0.1667, 0.0656], ["C", 0.6667, 0.5, 0.0656], ["C", 0.8333, 0.8333, 0.0656], ["C", 0.6667, 1.0, 0.0656], ["C", 0.8333, 0.3333, 0.0656], ["C", 0.0, 0.6667, 0.0656], ["C", 0.0, 0.1667, 0.0656], ["Si", 0.1667, 0.5, 0.1052], ["Si", 0.3333, 0.8333, 0.1052], ["Si", 0.1667, 1.0, 0.1052], ["Si", 0.3333, 0.3333, 0.1052], ["Si", 0.5, 0.6667, 0.1052], ["Si", 0.5, 0.1667, 0.1052], ["Si", 0.6667, 0.5, 0.1052], ["Si", 0.8333, 0.8333, 0.1052], ["Si", 0.6667, 1.0, 0.1052], ["Si", 0.8333, 0.3333, 0.1052], ["Si", 0.0, 0.6667, 0.1052], ["Si", 0.0, 0.1667, 0.1052], ["C", 0.1667, 0.6667, 0.1184], ["C", 0.3333, 0.0, 0.1184], ["C", 0.1667, 0.1667, 0.1184], ["C", 0.3333, 0.5, 0.1184], ["C", 0.5, 0.8333, 0.1184], ["C", 0.5, 0.3333, 0.1184], ["C", 0.6667, 0.6667, 0.1184], ["C", 0.8333, 0.0, 0.1184], ["C", 0.6667, 0.1667, 0.1184], ["C", 0.8333, 0.5, 0.1184], ["C", 0.0, 0.8333, 0.1184], ["C", 0.0, 0.3333, 0.1184], ["Si", 0.1667, 0.6667, 0.1578], ["Si", 0.3333, 0.0, 0.1578], ["Si", 0.1667, 0.1667, 0.1578], ["Si", 0.3333, 0.5, 0.1578], ["Si", 0.5, 0.8333, 0.1578], ["Si", 0.5, 0.3333, 0.1578], ["Si", 0.6667, 0.6667, 0.1578], ["Si", 0.8333, 0.0, 0.1578], ["Si", 0.6667, 0.1667, 0.1578], ["Si", 0.8333, 0.5, 0.1578], ["Si", 0.0, 0.8333, 0.1578], ["Si", 0.0, 0.3333, 0.1578], ["C", 1.0, 0.5, 0.1708], ["C", 0.1667, 0.8333, 0.1708], ["C", 0.0, 0.0, 0.1708], ["C", 0.1667, 0.3333, 0.1708], ["C", 0.3333, 0.6667, 0.1708], ["C", 0.3333, 0.1667, 0.1708], ["C", 0.5, 0.5, 0.1708], ["C", 0.6667, 0.8333, 0.1708], ["C", 0.5, 1.0, 0.1708], ["C", 0.6667, 0.3333, 0.1708], ["C", 0.8333, 0.6667, 0.1708], ["C", 0.8333, 0.1667, 0.1708], ["Si", 1.0, 0.5, 0.2104], ["Si", 0.1667, 0.8333, 0.2104], ["Si", 0.0, 0.0, 0.2104], ["Si", 0.1667, 0.3333, 0.2104], ["Si", 0.3333, 0.6667, 0.2104], ["Si", 0.3333, 0.1667, 0.2104], ["Si", 0.5, 0.5, 0.2104], ["Si", 0.6667, 0.8333, 0.2104], ["Si", 0.5, 1.0, 0.2104], ["Si", 0.6667, 0.3333, 0.2104], ["Si", 0.8333, 0.6667, 0.2104], ["Si", 0.8333, 0.1667, 0.2104], ["C", 0.1667, 0.6667, 0.2236], ["C", 0.3333, 0.0, 0.2236], ["C", 0.1667, 0.1667, 0.2236], ["C", 0.3333, 0.5, 0.2236], ["C", 0.5, 0.8333, 0.2236], ["C", 0.5, 0.3333, 0.2236], ["C", 0.6667, 0.6667, 0.2236], ["C", 0.8333, 0.0, 0.2236], ["C", 0.6667, 0.1667, 0.2236], ["C", 0.8333, 0.5, 0.2236], ["C", 0.0, 0.8333, 0.2236], ["C", 0.0, 0.3333, 0.2236], ["H", 0.1667, 0.6667, 0.2459], ["H", 0.3333, 0.0, 0.2459], ["H", 0.1667, 0.1667, 0.2459], ["H", 0.3333, 0.5, 0.2459], ["H", 0.5, 0.8333, 0.2459], ["H", 0.5, 0.3333, 0.2459], ["H", 0.6667, 0.6667, 0.2459], ["H", 0.8333, 0.0, 0.2459], ["H", 0.6667, 0.1667, 0.2459], ["H", 0.8333, 0.5, 0.2459], ["H", 0.0, 0.8333, 0.2459], ["H", 0.0, 0.3333, 0.2459], ["Si", 0.8238, 0.67, 0.7295], ["O", 0.9597, 0.7195, 0.7063], ["Si", 0.2031, 0.2601, 0.8975], ["O", 0.7744, 0.7981, 0.8342], ["O", 0.4049, 0.3919, 0.7104], ["O", 0.4375, 0.1068, 0.6512], ["Si", 0.3774, 0.1063, 0.6829], ["Si", 0.755, 0.5368, 0.9432], ["O", 0.6914, 0.9687, 0.7544], ["O", 0.4537, 0.9643, 0.9634], ["O", 0.0613, 0.4307, 0.8504], ["O", 0.7501, 0.009, 0.6415], ["O", 0.1639, 0.9244, 0.8057], ["O", 0.2319, 0.3333, 0.8664], ["O", 0.3477, 0.0972, 0.8504], ["Si", 0.5953, 0.0542, 0.8867], ["O", 0.5267, 0.8801, 0.8932], ["O", 0.1008, 0.9286, 0.7517], ["Si", 0.1661, 0.5074, 0.6182], ["O", 0.4472, 0.9592, 0.8095], ["O", 0.5377, 0.6318, 0.8818], ["Si", 0.9702, 0.6025, 0.6835], ["O", 0.82, 0.4559, 0.6829], ["O", 0.0383, 0.2111, 0.9056], ["O", 0.7564, 0.1447, 0.9003], ["O", 0.031, 0.5184, 0.9621], ["O", 0.1611, 0.3703, 0.6946], ["Si", 0.595, 0.9136, 0.6259], ["Si", 0.5765, 0.387, 0.7918], ["Si", 0.3978, 0.1743, 0.8799], ["O", 0.0301, 0.175, 0.827], ["Al", 0.8639, 0.9847, 0.8325], ["O", 0.5181, 0.6462, 0.7386], ["O", 0.6392, 0.2996, 0.6078], ["Si", 0.0537, 0.5889, 0.9298], ["Si", 0.8876, 0.5554, 0.7863], ["O", 0.3107, 0.6479, 0.6051], ["O", 0.9646, 0.0094, 0.6055], ["Si", 0.873, 0.0879, 0.8975], ["O", 0.5204, 0.802, 0.8415], ["O", 0.0218, 0.1537, 0.651], ["O", 0.5668, 0.3859, 0.652], ["O", 0.9286, 0.9593, 0.7917], ["Al", 0.82, 0.0454, 0.7785], ["Si", 0.5726, 0.9604, 0.8279], ["O", 0.8709, 0.1921, 0.6045], ["O", 0.8046, 0.6657, 0.9663], ["O", 0.7329, 0.0146, 0.8125], ["O", 0.8262, 0.9643, 0.9214], ["O", 0.0619, 0.9307, 0.6467], ["O", 0.8342, 0.1369, 0.9649], ["O", 0.8845, 0.655, 0.8142], ["O", 0.4803, 0.8261, 0.6498], ["O", 0.3616, 0.1961, 0.6085], ["Al", 0.653, 0.8316, 0.7321], ["O", 0.5154, 0.2214, 0.7], ["O", 0.7392, 0.4018, 0.7885], ["O", 0.1104, 0.6964, 0.8529], ["O", 0.3616, 0.6434, 0.6891], ["Si", 0.0753, 0.0559, 0.6673], ["O", 0.1545, 0.8304, 0.6071], ["O", 0.3134, 0.3729, 0.9208], ["Al", 0.3663, 0.0633, 0.8163], ["O", 0.2474, 0.1355, 0.8964], ["Si", 0.1039, 0.2457, 0.7944], ["Si", 0.1316, 0.5774, 0.8701], ["O", 0.7314, 0.5729, 0.8634], ["O", 0.0234, 0.5058, 0.605], ["O", 0.5244, 0.4206, 0.7617], ["Si", 0.4753, 0.7376, 0.8731], ["O", 0.1734, 0.835, 0.9688], ["O", 0.6131, 0.0766, 0.8531], ["O", 0.5306, 0.9952, 0.6064], ["O", 0.019, 0.0012, 0.6977], ["O", 0.3022, 0.6374, 0.8738], ["O", 0.6829, 0.8525, 0.9674], ["O", 0.2146, 0.7389, 0.9263], ["O", 0.6179, 0.8699, 0.6988], ["O", 0.4739, 0.4904, 0.9665], ["O", 0.3461, 0.4289, 0.6553], ["O", 0.8724, 0.7038, 0.6091], ["O", 0.1832, 0.3413, 0.9672], ["Si", 0.5996, 0.5205, 0.8862], ["O", 0.8663, 0.0247, 0.8674], ["Si", 0.1385, 0.3419, 0.8412], ["O", 0.1688, 0.3649, 0.6057], ["O", 0.0564, 0.5137, 0.9004], ["Si", 0.5157, 0.4995, 0.7342], ["Al", 0.0972, 0.9166, 0.716], ["O", 0.0943, 0.5821, 0.6979], ["Si", 0.3282, 0.3513, 0.9535], ["O", 0.4914, 0.1157, 0.8971], ["Al", 0.519, 0.5232, 0.6416], ["Si", 0.0204, 0.7851, 0.6288], ["Si", 0.2944, 0.3503, 0.6845], ["Si", 0.5016, 0.2432, 0.6292], ["O", 0.2152, 0.3977, 0.8102], ["O", 0.8711, 0.6178, 0.7565], ["O", 0.8046, 0.8043, 0.733], ["O", 0.4924, 0.3514, 0.8785], ["Si", 0.5217, 0.755, 0.6762], ["O", 0.3305, 0.6875, 0.9677], ["O", 0.9706, 0.2228, 0.7758], ["O", 0.2599, 0.962, 0.6979], ["O", 0.5163, 0.5098, 0.606], ["O", 0.6379, 0.8211, 0.6044], ["O", 0.6021, 0.6723, 0.6628], ["Si", 0.0885, 0.9859, 0.7818], ["Al", 0.6399, 0.3923, 0.6879], ["Si", 0.3027, 0.8142, 0.9547], ["O", 0.4614, 0.2278, 0.7999], ["O", 0.1866, 0.1635, 0.7827], ["Si", 0.8302, 0.987, 0.9542], ["O", 0.6712, 0.5298, 0.7158], ["O", 0.0539, 0.6052, 0.7922], ["Si", 0.1956, 0.5297, 0.6832], ["O", 0.1489, 0.5133, 0.6507], ["O", 0.9766, 0.9954, 0.9672], ["O", 0.606, 0.5195, 0.8132], ["O", 0.2578, 0.1791, 0.6755], ["O", 0.0087, 0.6753, 0.6531], ["Al", 0.0849, 0.7336, 0.8191], ["O", 0.9038, 0.5888, 0.9262], ["Si", 0.9046, 0.0931, 0.6257], ["O", 0.6463, 0.5279, 0.9188], ["O", 0.3322, 0.2062, 0.9649], ["O", 0.687, 0.3851, 0.9622], ["Si", 0.7404, 0.6378, 0.8324]]}, "structure_after_r2scan": {"lattice_angstrom": [[9.228, 5.328, 0.0], [-9.228, 5.328, 0.0], [0.0, 0.0, 47.873]], "sites_fractional": [["Si", 0.0013, 0.4994, 0.5713], ["Si", 0.1658, 0.8326, 0.573], ["Si", 0.9932, 0.0004, 0.5722], ["Si", 0.1689, 0.3369, 0.5716], ["Si", 0.3307, 0.6635, 0.5712], ["Si", 0.3369, 0.1702, 0.5738], ["Si", 0.5035, 0.5007, 0.5729], ["Si", 0.6616, 0.8286, 0.5711], ["Si", 0.5057, 0.9964, 0.5729], ["Si", 0.6612, 0.3252, 0.5735], ["Si", 0.8388, 0.6712, 0.5745], ["Si", 0.8401, 0.1708, 0.5711], ["C", 0.166, 0.6682, 0.5586], ["C", 0.3366, 0.0007, 0.5617], ["C", 0.1669, 0.1664, 0.5611], ["C", 0.337, 0.5003, 0.5587], ["C", 0.4966, 0.8297, 0.5584], ["C", 0.5007, 0.333, 0.5594], ["C", 0.6712, 0.6667, 0.56], ["C", 0.829, 0.9986, 0.5584], ["C", 0.6692, 0.1657, 0.5596], ["C", 0.8308, 0.4981, 0.5618], ["C", 0.0013, 0.8364, 0.5598], ["C", 0.0028, 0.3353, 0.5577], ["Si", 0.1666, 0.6672, 0.5196], ["Si", 0.334, 0.0, 0.5207], ["Si", 0.167, 0.1667, 0.5204], ["Si", 0.3342, 0.5, 0.5197], ["Si", 0.4989, 0.8326, 0.5194], ["Si", 0.5001, 0.3332, 0.5201], ["Si", 0.668, 0.6665, 0.5202], ["Si", 0.8322, 0.9995, 0.5195], ["Si", 0.6671, 0.1664, 0.52], ["Si", 0.8322, 0.4995, 0.5207], ["Si", 0.9998, 0.8337, 0.5202], ["Si", 0.0006, 0.3338, 0.5191], ["C", 0.1667, 0.5, 0.5068], ["C", 0.3333, 0.8333, 0.5068], ["C", 0.1667, 1.0, 0.5068], ["C", 0.3333, 0.3333, 0.5068], ["C", 0.5, 0.6667, 0.5068], ["C", 0.5, 0.1667, 0.5068], ["C", 0.6667, 0.5, 0.5068], ["C", 0.8333, 0.8333, 0.5068], ["C", 0.6667, 1.0, 0.5068], ["C", 0.8333, 0.3333, 0.5068], ["C", 0.0, 0.6667, 0.5068], ["C", 0.0, 0.1667, 0.5068], ["Si", 0.1667, 0.5, 0.4672], ["Si", 0.3333, 0.8333, 0.4672], ["Si", 0.1667, 1.0, 0.4672], ["Si", 0.3333, 0.3333, 0.4672], ["Si", 0.5, 0.6667, 0.4672], ["Si", 0.5, 0.1667, 0.4672], ["Si", 0.6667, 0.5, 0.4672], ["Si", 0.8333, 0.8333, 0.4672], ["Si", 0.6667, 1.0, 0.4672], ["Si", 0.8333, 0.3333, 0.4672], ["Si", 0.0, 0.6667, 0.4672], ["Si", 0.0, 0.1667, 0.4672], ["C", 0.1667, 0.6667, 0.4541], ["C", 0.3333, 0.0, 0.4541], ["C", 0.1667, 0.1667, 0.4541], ["C", 0.3333, 0.5, 0.4541], ["C", 0.5, 0.8333, 0.4541], ["C", 0.5, 0.3333, 0.4541], ["C", 0.6667, 0.6667, 0.4541], ["C", 0.8333, 0.0, 0.4541], ["C", 0.6667, 0.1667, 0.4541], ["C", 0.8333, 0.5, 0.4541], ["C", 0.0, 0.8333, 0.4541], ["C", 0.0, 0.3333, 0.4541], ["Si", 0.1667, 0.6667, 0.4146], ["Si", 0.3333, 0.0, 0.4146], ["Si", 0.1667, 0.1667, 0.4146], ["Si", 0.3333, 0.5, 0.4146], ["Si", 0.5, 0.8333, 0.4146], ["Si", 0.5, 0.3333, 0.4146], ["Si", 0.6667, 0.6667, 0.4146], ["Si", 0.8333, 0.0, 0.4146], ["Si", 0.6667, 0.1667, 0.4146], ["Si", 0.8333, 0.5, 0.4146], ["Si", 0.0, 0.8333, 0.4146], ["Si", 0.0, 0.3333, 0.4146], ["C", 1.0, 0.5, 0.4016], ["C", 0.1667, 0.8333, 0.4016], ["C", 0.0, 0.0, 0.4016], ["C", 0.1667, 0.3333, 0.4016], ["C", 0.3333, 0.6667, 0.4016], ["C", 0.3333, 0.1667, 0.4016], ["C", 0.5, 0.5, 0.4016], ["C", 0.6667, 0.8333, 0.4016], ["C", 0.5, 1.0, 0.4016], ["C", 0.6667, 0.3333, 0.4016], ["C", 0.8333, 0.6667, 0.4016], ["C", 0.8333, 0.1667, 0.4016], ["Si", 1.0, 0.5, 0.3621], ["Si", 0.1667, 0.8333, 0.3621], ["Si", 0.0, 0.0, 0.3621], ["Si", 0.1667, 0.3333, 0.3621], ["Si", 0.3333, 0.6667, 0.3621], ["Si", 0.3333, 0.1667, 0.3621], ["Si", 0.5, 0.5, 0.3621], ["Si", 0.6667, 0.8333, 0.3621], ["Si", 0.5, 1.0, 0.3621], ["Si", 0.6667, 0.3333, 0.3621], ["Si", 0.8333, 0.6667, 0.3621], ["Si", 0.8333, 0.1667, 0.3621], ["C", 0.1667, 0.6667, 0.3489], ["C", 0.3333, 0.0, 0.3489], ["C", 0.1667, 0.1667, 0.3489], ["C", 0.3333, 0.5, 0.3489], ["C", 0.5, 0.8333, 0.3489], ["C", 0.5, 0.3333, 0.3489], ["C", 0.6667, 0.6667, 0.3489], ["C", 0.8333, 0.0, 0.3489], ["C", 0.6667, 0.1667, 0.3489], ["C", 0.8333, 0.5, 0.3489], ["C", 0.0, 0.8333, 0.3489], ["C", 0.0, 0.3333, 0.3489], ["H", 0.1667, 0.6667, 0.3265], ["H", 0.3333, 0.0, 0.3265], ["H", 0.1667, 0.1667, 0.3265], ["H", 0.3333, 0.5, 0.3265], ["H", 0.5, 0.8333, 0.3265], ["H", 0.5, 0.3333, 0.3265], ["H", 0.6667, 0.6667, 0.3265], ["H", 0.8333, 0.0, 0.3265], ["H", 0.6667, 0.1667, 0.3265], ["H", 0.8333, 0.5, 0.3265], ["H", 0.0, 0.8333, 0.3265], ["H", 0.0, 0.3333, 0.3265], ["Si", 0.0069, 0.5037, 0.9973], ["Si", 0.1638, 0.8334, 0.0023], ["Si", 0.9979, 0.9993, 0.0017], ["Si", 0.1654, 0.3325, 0.0007], ["Si", 0.3332, 0.6676, 0.0018], ["Si", 0.3327, 0.1702, 0.9997], ["Si", 0.4959, 0.4992, 0.0004], ["Si", 0.6655, 0.8335, 0.0018], ["Si", 0.4921, 0.9945, 0.9978], ["Si", 0.671, 0.341, 0.9972], ["Si", 0.8278, 0.6651, 0.9998], ["Si", 0.8321, 0.1613, 0.9986], ["C", 0.1656, 0.6661, 0.0141], ["C", 0.3328, 0.0033, 0.0128], ["C", 0.1656, 0.1661, 0.0137], ["C", 0.3312, 0.5002, 0.0138], ["C", 0.4998, 0.8353, 0.0136], ["C", 0.5027, 0.3349, 0.0125], ["C", 0.6626, 0.6649, 0.0134], ["C", 0.8322, 0.0002, 0.0149], ["C", 0.6639, 0.1665, 0.009], ["C", 0.8377, 0.502, 0.0117], ["C", 0.9958, 0.8311, 0.0132], ["C", 0.9974, 0.3327, 0.0113], ["Si", 0.1656, 0.6655, 0.0529], ["Si", 0.334, 0.0013, 0.0524], ["Si", 0.1665, 0.1664, 0.0528], ["Si", 0.3331, 0.5002, 0.0529], ["Si", 0.5001, 0.8342, 0.0527], ["Si", 0.501, 0.3335, 0.0521], ["Si", 0.6655, 0.6658, 0.0527], ["Si", 0.8332, 0.0004, 0.0532], ["Si", 0.6656, 0.1664, 0.0511], ["Si", 0.8346, 0.5003, 0.0517], ["Si", 0.9988, 0.8324, 0.0527], ["Si", 0.9992, 0.3332, 0.0518], ["C", 0.1667, 0.5, 0.0656], ["C", 0.3333, 0.8333, 0.0656], ["C", 0.1667, 1.0, 0.0656], ["C", 0.3333, 0.3333, 0.0656], ["C", 0.5, 0.6667, 0.0656], ["C", 0.5, 0.1667, 0.0656], ["C", 0.6667, 0.5, 0.0656], ["C", 0.8333, 0.8333, 0.0656], ["C", 0.6667, 1.0, 0.0656], ["C", 0.8333, 0.3333, 0.0656], ["C", 0.0, 0.6667, 0.0656], ["C", 0.0, 0.1667, 0.0656], ["Si", 0.1667, 0.5, 0.1052], ["Si", 0.3333, 0.8333, 0.1052], ["Si", 0.1667, 1.0, 0.1052], ["Si", 0.3333, 0.3333, 0.1052], ["Si", 0.5, 0.6667, 0.1052], ["Si", 0.5, 0.1667, 0.1052], ["Si", 0.6667, 0.5, 0.1052], ["Si", 0.8333, 0.8333, 0.1052], ["Si", 0.6667, 1.0, 0.1052], ["Si", 0.8333, 0.3333, 0.1052], ["Si", 0.0, 0.6667, 0.1052], ["Si", 0.0, 0.1667, 0.1052], ["C", 0.1667, 0.6667, 0.1184], ["C", 0.3333, 0.0, 0.1184], ["C", 0.1667, 0.1667, 0.1184], ["C", 0.3333, 0.5, 0.1184], ["C", 0.5, 0.8333, 0.1184], ["C", 0.5, 0.3333, 0.1184], ["C", 0.6667, 0.6667, 0.1184], ["C", 0.8333, 0.0, 0.1184], ["C", 0.6667, 0.1667, 0.1184], ["C", 0.8333, 0.5, 0.1184], ["C", 0.0, 0.8333, 0.1184], ["C", 0.0, 0.3333, 0.1184], ["Si", 0.1667, 0.6667, 0.1578], ["Si", 0.3333, 0.0, 0.1578], ["Si", 0.1667, 0.1667, 0.1578], ["Si", 0.3333, 0.5, 0.1578], ["Si", 0.5, 0.8333, 0.1578], ["Si", 0.5, 0.3333, 0.1578], ["Si", 0.6667, 0.6667, 0.1578], ["Si", 0.8333, 0.0, 0.1578], ["Si", 0.6667, 0.1667, 0.1578], ["Si", 0.8333, 0.5, 0.1578], ["Si", 0.0, 0.8333, 0.1578], ["Si", 0.0, 0.3333, 0.1578], ["C", 1.0, 0.5, 0.1708], ["C", 0.1667, 0.8333, 0.1708], ["C", 0.0, 0.0, 0.1708], ["C", 0.1667, 0.3333, 0.1708], ["C", 0.3333, 0.6667, 0.1708], ["C", 0.3333, 0.1667, 0.1708], ["C", 0.5, 0.5, 0.1708], ["C", 0.6667, 0.8333, 0.1708], ["C", 0.5, 1.0, 0.1708], ["C", 0.6667, 0.3333, 0.1708], ["C", 0.8333, 0.6667, 0.1708], ["C", 0.8333, 0.1667, 0.1708], ["Si", 1.0, 0.5, 0.2104], ["Si", 0.1667, 0.8333, 0.2104], ["Si", 0.0, 0.0, 0.2104], ["Si", 0.1667, 0.3333, 0.2104], ["Si", 0.3333, 0.6667, 0.2104], ["Si", 0.3333, 0.1667, 0.2104], ["Si", 0.5, 0.5, 0.2104], ["Si", 0.6667, 0.8333, 0.2104], ["Si", 0.5, 1.0, 0.2104], ["Si", 0.6667, 0.3333, 0.2104], ["Si", 0.8333, 0.6667, 0.2104], ["Si", 0.8333, 0.1667, 0.2104], ["C", 0.1667, 0.6667, 0.2236], ["C", 0.3333, 0.0, 0.2236], ["C", 0.1667, 0.1667, 0.2236], ["C", 0.3333, 0.5, 0.2236], ["C", 0.5, 0.8333, 0.2236], ["C", 0.5, 0.3333, 0.2236], ["C", 0.6667, 0.6667, 0.2236], ["C", 0.8333, 0.0, 0.2236], ["C", 0.6667, 0.1667, 0.2236], ["C", 0.8333, 0.5, 0.2236], ["C", 0.0, 0.8333, 0.2236], ["C", 0.0, 0.3333, 0.2236], ["H", 0.1667, 0.6667, 0.2459], ["H", 0.3333, 0.0, 0.2459], ["H", 0.1667, 0.1667, 0.2459], ["H", 0.3333, 0.5, 0.2459], ["H", 0.5, 0.8333, 0.2459], ["H", 0.5, 0.3333, 0.2459], ["H", 0.6667, 0.6667, 0.2459], ["H", 0.8333, 0.0, 0.2459], ["H", 0.6667, 0.1667, 0.2459], ["H", 0.8333, 0.5, 0.2459], ["H", 0.0, 0.8333, 0.2459], ["H", 0.0, 0.3333, 0.2459], ["Si", 0.8157, 0.6361, 0.7295], ["O", 0.9492, 0.6923, 0.7057], ["Si", 0.2049, 0.2275, 0.8972], ["O", 0.7736, 0.7547, 0.8349], ["O", 0.3894, 0.3578, 0.7122], ["O", 0.4271, 0.0882, 0.6501], ["Si", 0.3666, 0.0825, 0.6819], ["Si", 0.7574, 0.5225, 0.9434], ["O", 0.6785, 0.9254, 0.7571], ["O", 0.4526, 0.9587, 0.9635], ["O", 0.0581, 0.387, 0.853], ["O", 0.7466, 0.001, 0.6419], ["O", 0.161, 0.8816, 0.8053], ["O", 0.2389, 0.2957, 0.8655], ["O", 0.3406, 0.0546, 0.8508], ["Si", 0.5907, 0.011, 0.8864], ["O", 0.53, 0.8383, 0.8931], ["O", 0.0949, 0.8913, 0.7514], ["Si", 0.1648, 0.5008, 0.618], ["O", 0.4423, 0.9155, 0.8094], ["O", 0.5345, 0.5866, 0.8802], ["Si", 0.9641, 0.5797, 0.6824], ["O", 0.8149, 0.4317, 0.6818], ["O", 0.039, 0.1824, 0.9035], ["O", 0.7532, 0.111, 0.8989], ["O", 0.0323, 0.5108, 0.9627], ["O", 0.156, 0.3519, 0.6948], ["Si", 0.5913, 0.9041, 0.6264], ["Si", 0.5731, 0.3453, 0.7916], ["Si", 0.3929, 0.1307, 0.8805], ["O", 0.0271, 0.134, 0.8281], ["Al", 0.8609, 0.9411, 0.8333], ["O", 0.5096, 0.609, 0.7404], ["O", 0.6325, 0.2873, 0.6076], ["Si", 0.0558, 0.5769, 0.9301], ["Si", 0.8829, 0.5152, 0.7852], ["O", 0.309, 0.643, 0.6054], ["O", 0.9632, 0.002, 0.6059], ["Si", 0.8724, 0.0569, 0.8969], ["O", 0.5143, 0.7571, 0.8413], ["O", 0.0146, 0.1367, 0.6523], ["O", 0.5619, 0.3672, 0.6519], ["O", 0.926, 0.9176, 0.7926], ["Al", 0.8149, 0.0008, 0.7795], ["Si", 0.5677, 0.9157, 0.8278], ["O", 0.8702, 0.1846, 0.605], ["O", 0.8019, 0.653, 0.966], ["O", 0.7301, 0.9706, 0.8136], ["O", 0.8286, 0.9445, 0.9225], ["O", 0.0482, 0.9099, 0.6474], ["O", 0.8337, 0.1296, 0.9647], ["O", 0.8821, 0.6126, 0.8137], ["O", 0.4811, 0.8164, 0.651], ["O", 0.3553, 0.1873, 0.6084], ["Al", 0.6421, 0.7938, 0.7337], ["O", 0.5062, 0.1959, 0.6989], ["O", 0.7358, 0.361, 0.7878], ["O", 0.1126, 0.6554, 0.8516], ["O", 0.3582, 0.6256, 0.6895], ["Si", 0.0639, 0.0346, 0.6682], ["O", 0.15, 0.8216, 0.6073], ["O", 0.3113, 0.3451, 0.9202], ["Al", 0.3642, 0.0217, 0.8168], ["O", 0.2459, 0.1003, 0.8974], ["Si", 0.0981, 0.203, 0.7953], ["Si", 0.1306, 0.5402, 0.8709], ["O", 0.7305, 0.5268, 0.8632], ["O", 0.0224, 0.5004, 0.6052], ["O", 0.5192, 0.3799, 0.7618], ["Si", 0.4734, 0.6947, 0.8731], ["O", 0.1733, 0.829, 0.9685], ["O", 0.6042, 0.0317, 0.8528], ["O", 0.5271, 0.9862, 0.607], ["O", 0.0106, 0.9777, 0.6988], ["O", 0.3003, 0.5963, 0.8751], ["O", 0.6826, 0.8466, 0.9679], ["O", 0.2141, 0.7291, 0.9261], ["O", 0.6138, 0.8422, 0.7008], ["O", 0.4713, 0.4804, 0.9661], ["O", 0.3446, 0.4083, 0.6566], ["O", 0.8668, 0.6923, 0.6091], ["O", 0.1845, 0.3344, 0.9668], ["Si", 0.5992, 0.479, 0.886], ["O", 0.8607, 0.9806, 0.8681], ["Si", 0.1367, 0.3025, 0.8419], ["O", 0.1678, 0.3589, 0.6057], ["O", 0.0577, 0.4932, 0.9018], ["Si", 0.5074, 0.4631, 0.7352], ["Al", 0.0885, 0.888, 0.7156], ["O", 0.0888, 0.5623, 0.6975], ["Si", 0.3272, 0.3387, 0.9534], ["O", 0.4805, 0.064, 0.8973], ["Al", 0.5141, 0.5054, 0.6418], ["Si", 0.0138, 0.7693, 0.6286], ["Si", 0.2875, 0.3273, 0.6854], ["Si", 0.4941, 0.2273, 0.6287], ["O", 0.2074, 0.3577, 0.8105], ["O", 0.8648, 0.5781, 0.7556], ["O", 0.7953, 0.7685, 0.7348], ["O", 0.4947, 0.3075, 0.8798], ["Si", 0.5188, 0.7378, 0.6767], ["O", 0.3303, 0.6832, 0.9679], ["O", 0.9649, 0.1777, 0.7764], ["O", 0.2505, 0.9368, 0.6968], ["O", 0.5126, 0.5009, 0.6063], ["O", 0.6354, 0.814, 0.6048], ["O", 0.5973, 0.6555, 0.6626], ["Si", 0.0854, 0.9453, 0.7821], ["Al", 0.6348, 0.3651, 0.6871], ["Si", 0.3024, 0.8087, 0.9545], ["O", 0.4597, 0.1865, 0.8004], ["O", 0.1833, 0.1227, 0.7839], ["Si", 0.8306, 0.9792, 0.9548], ["O", 0.6615, 0.4972, 0.7157], ["O", 0.0488, 0.5624, 0.7909], ["Si", 0.1928, 0.5117, 0.6832], ["O", 0.1496, 0.4989, 0.6507], ["O", 0.9777, 0.9905, 0.9678], ["O", 0.6039, 0.4775, 0.8132], ["O", 0.2471, 0.1556, 0.6759], ["O", 0.004, 0.6574, 0.6525], ["Al", 0.083, 0.6903, 0.818], ["O", 0.9065, 0.5777, 0.9262], ["Si", 0.9013, 0.0835, 0.6261], ["O", 0.6453, 0.4988, 0.9186], ["O", 0.3311, 0.1958, 0.9655], ["O", 0.6907, 0.3739, 0.9629], ["Si", 0.7388, 0.5945, 0.8324]]}, "definitions": "The barrier for holes is the channel's valence edge less the insulator's, and that for electrons is the insulator's conduction edge less the channel's. By our own rule, the glass's valence edge passes over one filled level for every 20 anions, which in oxides usually puts it 0.2 to 0.7 eV under the highest, and with nitrogen can put it further. Its conduction edge passes over up to as many empty levels that are spread over fewer than ten atoms.", "run_times": ["r²SCAN and HSE06 on the channel's crystal (8 atoms): 8 s on 16 vCPUs (Intel Xeon).", "melt, quench and vibrations of the glass with PET-MAD, 6 runs (116 atoms): 2,184 to 2,346 s each on 4 vCPUs (AMD EPYC).", "r²SCAN relaxation of the glass in the DFT code, 6 runs (116 atoms): 107 to 225 s each on 16 vCPUs (AMD EPYC, Intel Xeon).", "levels of the glass in the DFT code, once with HSE06 and twice with dielectric-dependent PBE0, 6 runs (116 atoms): 189 to 423 s each on 16 vCPUs (AMD EPYC).", "melt and quench of the insulator on the channel with PET-MAD, 10 runs (296 atoms): 712 to 4,034 s each on 16 vCPUs (AMD EPYC, Intel Xeon).", "r²SCAN relaxation of the stack in the DFT code, 10 runs (392 atoms): 170 to 347 s each on 16 vCPUs (AMD EPYC, Intel Xeon)."]}